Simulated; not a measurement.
{"material": "amorphous SiO₂/largely crystalline HfO₂ with an oxide layer of 75% Ra and 25% Dy", "family": "dipole layers between amorphous silica and largely crystalline hafnia", "design": {"dopant": "Ra", "codopant": "Dy", "share": 25}, "added_cations_1e14_per_cm2": {"Dy": 1.81, "Ra": 5.44}, "method": "Learned potentials made this structure. NEP89 quenched the two films, and PET-MAD relaxed them, and then, with every mass set to 25 u, melted the middle of the stack at 5000 K, held it at 3200 K for 4.5 ps, cooled it to 1400 K in 9 ps and then to 100 K, and relaxed it. r²SCAN in our DFT code at 500 eV (PAW, Γ point, dipole correction) then relaxed it for up to 12 steps, towards 0.12 eV/Å. Atoms tagged 0 stayed where the potentials put them, and those tagged 2 moved as one body. The undoped stacks' and crystalline oxides' values were calculated beforehand in our DFT code, with the same PAW files. A threshold shift is the vacuum step of a blank, which is the same stack with a layer of HfO₂, less this stack's. The learned potential is poor for open 4f shells, so it melted Y in place of Dy, and only the DFT relaxation tells the two apart. There Dy is trivalent, with its 4f electrons held in the core, so their levels are left out of the gap.", "check_against_measurements": "This method missed its check: for six elements, differences between mean shifts were 0.32 V off, where 0.25 was allowed and predicting no change gives 0.44. That supports a large change's direction, and not its size. The other quantities are unchecked. Measured with Dy alone, in other stacks: about −0.25 V from a 1 nm cap, of which an unknown share reached the interface (Van Elshocht et al., Journal of Vacuum Science and Technology B 27, 209, 2009). No measured shift was compared for Ra.", "limits": "There is no silicon channel, gate metal or fixed charge, and the layer was put at the interface by hand. The potentials have no explicit long-range electrostatics. PET-MAD's energies favour large dipoles more than r²SCAN's do, so it probably exaggerates differences between layers. The slab's free faces can set its gap. The melt's height is fixed by an assumed volume for each oxide, which the added thickness mostly repeats.", "note": "This is one small glass. Its step scatters from glass to glass by 0.6 to 1.2 V, depending on the layer, so only the mean of many is a prediction. A state's shares are as our DFT code divides it among the atoms, and another division would give other shares.", "caution": "Some of these results are doubtful; see the notes after them.", "zero_of_the_shifts": "The blank only adds HfO₂ to HfO₂, which should shift nothing, yet its vacuum step lies 0.26 ± 0.05 V from that of the stack with no layer, for an unknown cause. So the zero of these shifts is unsure by about that much, and those from the blank were mostly more negative than the measured ones.", "threshold_shift_of_all_cells_V": {"mean": -1.025, "standard_error": 0.08, "cells": 124, "mean_from_the_stack_with_no_layer": -0.768}, "r2SCAN": {"vacuum_step_hafnia_less_silica_eV": -1.181, "slab_gap_eV": 4.161, "highest_filled_state_shares": {"O": 0.93, "Si": 0.01, "Hf": 0.02, "Ra": 0.03, "Dy": 0.0}, "lowest_empty_state_shares": {"O": 0.55, "Si": 0.0, "Hf": 0.4, "Ra": 0.05, "Dy": 0.0}, "threshold_shift_V": 0.165, "largest_force_left_eV_per_angstrom": 0.062, "dopants": {"Dy": {"effective_coordination_number": 5.5, "oxygen_bond_angstrom": 2.262, "share_of_its_oxygens_on_Si": 0.67, "share_of_its_oxygens_on_Hf": 0.42}, "Ra": {"effective_coordination_number": 6.65, "oxygen_bond_angstrom": 2.855, "share_of_its_oxygens_on_Si": 0.3, "share_of_its_oxygens_on_Hf": 0.79}}, "Si_O_Si_bridges": 44, "oxygens_on_one_Si": 9, "O_O_bonds": 0}, "structure_from_the_learned_potentials": {"cell_angstrom": [10.5, 10.5, 30.0], "elements": "O Si O O O Si Si Si Si O O Si O O O O Si O O O O O O Si O Si O O O O O Si O O O O Si O O Si O O Si O Si Si O O O Si Si Si Si O Si Si O Si O O O Si Si O O O O O O O O O O Hf O O O Hf Hf Hf O O O Hf O O O O Hf Hf Hf Hf O Hf Hf O O O O O Hf Hf O O O Hf Hf Hf O O O O O O O Hf O O O O O O O Hf O O Hf Hf Hf O O Hf O O O O Hf O O O O O O Hf Ra O Ra O O O Ra Dy Ra Dy Ra O O O O Ra O", "tags": "10011101111111000001100011010111011110101011100001010001110100000111000122221112212121111111212211222121222122221112111221121212211122112211221211111111111111111", "positions_angstrom": [[4.517, 9.789, 12.812], [4.524, 10.298, 5.96], [1.972, 4.996, 6.506], [3.565, 10.377, 10.174], [3.442, 5.305, 13.742], [5.124, 2.482, 11.611], [3.104, 3.962, 7.076], [10.056, 6.493, 12.322], [4.47, 10.042, 14.485], [1.103, 8.558, 10.228], [7.531, 4.5, 13.605], [1.536, 8.512, 11.781], [3.721, 1.644, 12.0], [7.311, 4.572, 10.919], [4.598, 0.019, 7.598], [3.506, 0.895, 5.297], [0.924, 6.164, 6.971], [7.426, 4.479, 6.353], [9.435, 8.549, 8.67], [9.656, 4.701, 12.322], [7.897, 10.492, 12.408], [1.912, 10.171, 6.901], [0.801, 6.593, 8.54], [9.848, 1.529, 6.304], [0.979, 5.855, 13.11], [8.082, 5.847, 14.4], [3.828, 8.836, 5.736], [8.455, 2.418, 11.916], [4.62, 3.964, 6.409], [2.733, 7.488, 12.178], [4.628, 6.254, 10.083], [10.496, 7.601, 9.502], [3.237, 8.404, 8.254], [6.233, 1.491, 10.896], [7.002, 6.757, 15.169], [2.599, 5.079, 11.14], [3.52, 0.068, 11.775], [7.57, 10.186, 7.553], [8.687, 6.852, 13.207], [2.565, 8.672, 6.78], [0.216, 8.112, 12.633], [9.697, 3.078, 6.711], [8.172, 4.017, 12.143], [6.327, 7.599, 11.611], [5.845, 7.347, 10.12], [2.15, 1.126, 6.18], [9.974, 0.565, 7.617], [9.91, 5.659, 6.587], [6.497, 2.114, 6.94], [3.813, 4.868, 10.04], [7.138, 0.727, 6.37], [7.785, 1.031, 11.193], [8.919, 4.444, 7.059], [8.658, 4.427, 8.677], [4.135, 9.626, 8.883], [7.287, 4.996, 9.354], [5.427, 8.767, 9.438], [2.57, 5.895, 12.543], [6.092, 4.233, 8.555], [2.019, 10.025, 12.184], [2.488, 2.455, 7.075], [8.942, 10.105, 8.435], [6.124, 3.7, 7.012], [1.508, 7.546, 6.297], [8.492, 1.073, 5.525], [7.047, 6.592, 9.26], [8.57, 0.395, 9.885], [9.85, 6.702, 10.708], [3.309, 4.565, 8.541], [6.03, 0.002, 5.424], [0.724, 1.404, 5.447], [4.618, 3.579, 10.566], [3.539, 2.66, 22.885], [5.289, 3.777, 23.167], [0.042, 5.187, 22.685], [5.282, 5.148, 24.636], [9.845, 5.684, 19.815], [0.308, 4.068, 14.25], [6.686, 2.572, 20.336], [7.042, 1.194, 24.276], [7.039, 10.437, 22.694], [8.741, 7.871, 17.656], [1.788, 10.397, 24.648], [5.936, 10.302, 18.739], [7.036, 7.911, 22.877], [4.475, 9.44, 20.187], [1.934, 9.197, 21.092], [7.262, 0.697, 19.969], [2.687, 10.464, 17.081], [3.304, 0.48, 20.669], [0.135, 7.262, 20.74], [4.442, 2.792, 17.784], [3.527, 5.188, 22.685], [7.468, 8.738, 16.495], [8.792, 3.775, 23.17], [8.786, 5.15, 24.637], [3.354, 4.086, 18.733], [5.296, 3.984, 21.05], [8.794, 10.398, 24.646], [5.289, 10.398, 24.65], [5.286, 9.028, 23.177], [3.503, 4.963, 20.513], [3.536, 10.436, 22.693], [0.745, 0.463, 16.685], [0.041, 2.66, 22.887], [3.532, 6.439, 24.27], [1.789, 3.778, 23.173], [10.436, 3.887, 20.286], [0.041, 10.438, 22.689], [0.035, 7.912, 22.88], [5.293, 2.34, 24.696], [1.781, 7.591, 24.7], [7.406, 0.068, 17.303], [0.778, 8.073, 19.093], [6.038, 8.426, 18.044], [3.54, 1.191, 24.276], [4.611, 0.669, 17.532], [0.032, 2.885, 18.611], [8.985, 8.417, 20.973], [1.792, 2.34, 24.703], [5.287, 7.588, 24.698], [4.912, 3.737, 16.109], [9.341, 5.362, 15.251], [7.034, 6.441, 24.266], [2.03, 6.436, 20.682], [7.032, 5.186, 22.681], [2.924, 8.035, 19.647], [8.787, 9.028, 23.173], [0.041, 1.189, 24.277], [6.391, 3.103, 18.472], [8.622, 3.335, 20.926], [0.802, 2.546, 16.813], [7.043, 2.662, 22.882], [8.782, 7.59, 24.697], [4.367, 6.592, 19.695], [1.796, 3.716, 21.039], [1.785, 9.028, 23.173], [3.534, 7.911, 22.886], [4.789, 1.595, 20.01], [2.958, 8.527, 17.694], [1.786, 5.148, 24.647], [8.79, 2.341, 24.703], [8.569, 9.234, 14.915], [0.035, 6.442, 24.27], [10.444, 0.27, 13.902], [4.754, 1.088, 14.732], [7.125, 6.697, 19.895], [2.765, 2.113, 16.606], [1.563, 2.714, 13.682], [5.535, 3.044, 13.03], [4.461, 6.47, 16.063], [3.663, 2.975, 14.308], [0.371, 7.142, 16.643], [7.111, 8.662, 13.225], [7.119, 2.167, 15.424], [3.046, 9.649, 15.173], [1.272, 4.376, 15.959], [5.688, 9.075, 14.993], [9.88, 2.571, 15.333], [9.814, 10.443, 19.392], [2.208, 0.527, 19.059]]}, "structure_after_r2SCAN": {"cell_angstrom": [10.5, 10.5, 30.0], "elements": "O Si O O O Si Si Si Si O O Si O O O O Si O O O O O O Si O Si O O O O O Si O O O O Si O O Si O O Si O Si Si O O O Si Si Si Si O Si Si O Si O O O Si Si O O O O O O O O O O Hf O O O Hf Hf Hf O O O Hf O O O O Hf Hf Hf Hf O Hf Hf O O O O O Hf Hf O O O Hf Hf Hf O O O O O O O Hf O O O O O O O Hf O O Hf Hf Hf O O Hf O O O O Hf O O O O O O Hf Ra O Ra O O O Ra Dy Ra Dy Ra O O O O Ra O", "tags": "10011101111111000001100011010111011110101011100001010001110100000111000122221112212121111111212211222121222122221112111221121212211122112211221211111111111111111", "positions_angstrom": [[4.475, 9.806, 12.677], [4.524, 10.298, 5.96], [1.972, 4.996, 6.506], [3.507, 10.422, 10.105], [3.386, 5.301, 13.67], [5.096, 2.502, 11.58], [3.104, 3.962, 7.076], [10.014, 6.49, 12.267], [4.432, 10.024, 14.351], [1.097, 8.57, 10.192], [7.552, 4.429, 13.563], [1.495, 8.542, 11.756], [3.672, 1.684, 11.929], [7.288, 4.576, 10.9], [4.598, 0.019, 7.598], [3.506, 0.895, 5.297], [0.924, 6.164, 6.971], [7.426, 4.479, 6.353], [9.435, 8.549, 8.67], [9.646, 4.694, 12.233], [7.837, 10.479, 12.356], [1.912, 10.171, 6.901], [0.801, 6.593, 8.54], [9.848, 1.529, 6.304], [0.93, 5.884, 13.065], [8.042, 5.814, 14.33], [3.828, 8.836, 5.736], [8.45, 2.4, 11.844], [4.62, 3.964, 6.409], [2.688, 7.517, 12.15], [4.589, 6.292, 10.023], [10.495, 7.606, 9.488], [3.237, 8.404, 8.254], [6.2, 1.519, 10.836], [6.934, 6.697, 15.08], [2.54, 5.128, 11.079], [3.452, 0.112, 11.704], [7.57, 10.186, 7.553], [8.626, 6.809, 13.116], [2.565, 8.672, 6.78], [0.154, 8.135, 12.572], [9.697, 3.078, 6.711], [8.172, 3.993, 12.093], [6.305, 7.536, 11.59], [5.83, 7.344, 10.099], [2.15, 1.126, 6.18], [9.974, 0.565, 7.617], [9.91, 5.659, 6.587], [6.497, 2.114, 6.94], [3.785, 4.904, 10.034], [7.138, 0.727, 6.37], [7.738, 1.033, 11.156], [8.919, 4.444, 7.059], [8.658, 4.427, 8.677], [4.135, 9.626, 8.883], [7.283, 5.006, 9.344], [5.424, 8.788, 9.451], [2.517, 5.918, 12.497], [6.092, 4.233, 8.555], [1.957, 10.068, 12.124], [2.488, 2.455, 7.075], [8.942, 10.105, 8.435], [6.124, 3.7, 7.012], [1.508, 7.546, 6.297], [8.492, 1.073, 5.525], [7.029, 6.598, 9.221], [8.552, 0.403, 9.861], [9.818, 6.702, 10.656], [3.309, 4.565, 8.541], [6.03, 0.002, 5.424], [0.724, 1.404, 5.447], [4.602, 3.634, 10.569], [3.283, 2.44, 22.666], [5.034, 3.557, 22.948], [-0.213, 4.967, 22.466], [5.027, 4.928, 24.417], [9.587, 5.575, 19.63], [0.275, 4.059, 14.197], [6.496, 2.411, 20.179], [6.786, 0.974, 24.057], [6.784, 10.217, 22.475], [8.641, 7.846, 17.586], [1.532, 10.177, 24.429], [5.778, 10.163, 18.589], [6.781, 7.691, 22.658], [4.264, 9.243, 20.001], [1.703, 9.005, 20.885], [7.104, 0.573, 19.809], [2.57, 10.378, 16.882], [3.107, 0.299, 20.476], [-0.092, 7.186, 20.453], [4.287, 2.681, 17.624], [3.272, 4.968, 22.466], [7.373, 8.626, 16.396], [8.537, 3.555, 22.95], [8.53, 4.93, 24.418], [3.049, 3.84, 18.563], [5.025, 3.805, 20.842], [8.539, 10.178, 24.427], [5.034, 10.178, 24.43], [5.031, 8.808, 22.958], [3.244, 4.79, 20.29], [3.28, 10.216, 22.474], [0.639, 0.411, 16.496], [-0.214, 2.44, 22.668], [3.277, 6.219, 24.051], [1.534, 3.558, 22.954], [10.191, 3.798, 20.114], [-0.215, 10.218, 22.47], [-0.22, 7.692, 22.661], [5.037, 2.12, 24.477], [1.526, 7.371, 24.481], [7.251, -0.032, 17.182], [0.636, 7.944, 18.831], [5.881, 8.293, 17.871], [3.285, 0.971, 24.057], [4.478, 0.562, 17.386], [-0.174, 2.768, 18.461], [8.752, 8.284, 20.782], [1.536, 2.12, 24.484], [5.032, 7.368, 24.479], [4.776, 3.72, 16.037], [9.318, 5.383, 15.176], [6.779, 6.221, 24.046], [1.787, 6.278, 20.48], [6.776, 4.966, 22.462], [2.708, 7.872, 19.407], [8.532, 8.808, 22.954], [-0.214, 0.969, 24.058], [6.24, 2.972, 18.326], [8.393, 3.213, 20.754], [0.731, 2.512, 16.71], [6.788, 2.441, 22.664], [8.527, 7.37, 24.478], [4.098, 6.373, 19.377], [1.551, 3.534, 20.847], [1.53, 8.808, 22.954], [3.279, 7.691, 22.667], [4.63, 1.388, 19.877], [2.794, 8.416, 17.464], [1.53, 4.928, 24.428], [8.535, 2.121, 24.484], [8.578, 9.084, 14.867], [-0.22, 6.222, 24.051], [10.337, 0.308, 13.793], [4.713, 1.063, 14.633], [6.899, 6.502, 19.724], [2.672, 2.01, 16.409], [1.514, 2.715, 13.593], [5.517, 3.037, 13.001], [4.338, 6.497, 16.025], [3.617, 2.99, 14.245], [0.261, 7.317, 16.296], [7.102, 8.629, 13.182], [7.04, 2.164, 15.405], [2.991, 9.608, 14.988], [1.255, 4.342, 15.882], [5.629, 9.031, 14.845], [9.819, 2.586, 15.245], [9.606, 10.326, 19.034], [2.045, 0.371, 18.861]]}, "notes_on_the_results": {"known_limit": "Where our DFT code holds a lanthanide's 4f shell in the core, it uses pslibrary's PAW files with an added f projector. That projector was set by agreement with VASP, so a repeat in VASP isn't wholly independent. "}, "run_times": ["melt and quench of 2 cells with the learned potential PET-MAD, 64 runs (161 atoms): 2,037 to 5,938 s each on 4 vCPUs (AMD EPYC, Intel Xeon).", "r²SCAN relaxation in our DFT code, 127 runs (161 atoms): 320 to 2,757 s each on 16 vCPUs (AMD EPYC, Intel Xeon).", "HSE06 single point in our DFT code, 4 runs (161 atoms): 553 to 1,303 s each on 16 vCPUs (AMD EPYC, Intel Xeon)."]}